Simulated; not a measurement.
{"fragment": "Co(PF3)4", "formula": "CoP4F12", "face": "CoSi(100)", "about": "Part of a network of reactions for the thermal atomic layer deposition of CoSi on itself. The slab was cut from the crystal at rev-vdW-DF2's lattice (a = 4.419 Å), and is 7.5 Å thick, with its lowest 50% of atoms held and Co and Si outermost. In rev-vdW-DF2 it had the lowest surface energy, by only 1 to 3%, of 29 endings of 6 low-index faces that aren't polar, each in its smallest cell, at chemical potentials midway between those of the film's equilibria with its two neighbouring solids. In rev-vdW-DF2's tests of this slab with Cl, CO and an adatom, a finer k-mesh than the energies' moved an energy of adsorption by up to 0.008 eV (0.5%), a wider cell (where the site was the same) by 0.005 eV (0.3%), and more held layers by 0.01 eV (0.7%), where the percentages are of those energies' mean size. The clean slab has no moment in rev-vdW-DF2, but r²SCAN+rVV10 has a magnetic state that is 20 meV an atom lower, which isn't used.", "method": "Plane-wave PAW DFT. rev-vdW-DF2 made the structures and vibrations, from starts that learned potentials proposed, and r²SCAN+rVV10, optB88-vdW and RPBE are single points on those structures. optB88-vdW is close kin to rev-vdW-DF2, so their agreement shows little, and RPBE has no dispersion, so it binds large fragments too weakly. A star marks what is adsorbed. Each fragment is alone in its cell on a clean face, where a film that grows is crowded and rough. Energies are electronic, with no zero-point energy unless they say so. The slab is Co64Si64, with its lowest 64 atoms held, in a cell of 1.56 nm² by 27.5 Å, with a dipole correction. Its k-mesh is 2×2 shifted for structures and 2×2 shifted for energies, which are extrapolated from a Gaussian smearing of 0.2 eV. Each energy had a search for lower electronic states. rev-vdW-DF2's also tested for a magnet, and the other methods have spin only where it found one. Free molecules and solids were relaxed in rev-vdW-DF2 too, in cells and meshes of their own, and each method has one cutoff for them and the slab. Atoms count as bonded within 1.22 times the sum of their covalent radii plus 0.1 Å, and hollows of different stacking aren't told apart. Wavenumbers are with the slab held still, so by the reduced mass the stretch of a bond to one of its atoms is too low, by up to about half where that atom is much the lighter.", "search": "The learned potential PET-MAD relaxed 112 starts, which were made by docking it at random sites. It then tried 96 changes to the lowest. Another learned potential relaxed 144 more starts. DFT relaxed 4 of the proposed structures.", "known_errors": ["Against 9 binding energies of H, O and small molecules on Ru, Rh and Ir, derived from measurements, the mean absolute error was 0.33 eV (29% of the mean size) in rev-vdW-DF2, 0.49 (43%) in r²SCAN+rVV10, 0.33 (29%) in optB88-vdW and 0.29 (25%) in RPBE. In rev-vdW-DF2, all of them were too strong. RPBE's error is mostly that of NH₃ and two alkanes, which it binds too weakly or not at all. In rev-vdW-DF2, 7 differences between them of over 0.2 eV (0.61 on average) were 25% off, and 100% had the right sign. So rev-vdW-DF2 missed our pass mark (0.2 eV and 25%, with differences under 50% off and 85% right in sign). Trends between faces are barely tested. No measured case had a halogen, a precursor or a large ligand, or was on Mo or a compound.", "In all 26 whole reactions that were checked against tabulated enthalpies (of metal halides, carbonyls and RuO₄), all four methods put the way from the gaseous precursor to the film too far uphill, by a mean 1.6 to 1.9 eV a molecule (47% to 57% of the mean size). Their spread doesn't show this error, and how it's shared among the steps is unknown.", "A random 75 early fragments were searched again, about three times as hard and from another seed. In rev-vdW-DF2 that found a state over 0.1 eV lower (3% of a mean formation energy) in 6 of them, by at most 0.8 eV. The larger ones among them had had about 50 to 65 starts on PET-MAD, where later ones have 112."], "first_starts_that_became_something_else_on_PET-MAD": {"Co(PF2)2(PF3)2* + 2 F*": 28, "Co(PF3)3* + PF3*": 12, "Co(PF2)(PF3)2* + PF3* + F*": 10, "Co(PF2)(PF3)3* + F*": 8, "others": 36}, "formation_energy_eV": {"reaction": "Co(solid) + 12 HF(g) + 4 PH3(g) → Co(PF3)4* + 12 H2(g)", "rev-vdW-DF2": -8.29, "r²SCAN+rVV10": -9.17, "optB88-vdW": -9.07, "RPBE": -4.77, "range": "4.40 eV, 56% of their mean size (0.88 eV without RPBE)", "signs": "agree"}, "in_rev-vdW-DF2": {"bonded": "F to 1 Co (×2)", "bonds_to_the_slab_Å": {"F5–Co(s)": [2.19], "F9–Co(s)": [2.19]}, "own_bonds_Å": {"Co1–P3": 2.03, "F2–P3": 1.59, "P3–F4": 1.59, "P3–F5": 1.66, "Co1–P7": 2.03, "F6–P7": 1.59, "P7–F8": 1.6, "P7–F9": 1.66, "Co1–P11": 2.06, "F10–P11": 1.58, "P11–F12": 1.58, "P11–F13": 1.58, "Co1–P15": 2.05, "F14–P15": 1.6, "P15–F16": 1.59, "P15–F17": 1.62}, "bader_charge_e": -0.75, "bader_charges_e": {"Co1": -0.09, "F2": -0.79, "P3": 2.18, "F4": -0.81, "F5": -0.81, "F6": -0.79, "P7": 2.17, "F8": -0.81, "F9": -0.8, "F10": -0.79, "P11": 2.38, "F12": -0.79, "F13": -0.79, "F14": -0.81, "P15": 2.22, "F16": -0.79, "F17": -0.82}, "work_function_eV": {"clean": 4.79, "with_it": 5.58}, "d_band_centre_of_the_bonded_atoms_when_clean_eV": -1.05, "largest_move_of_a_slab_atom_Å": 0.07, "wavenumbers_cm-1": "18 24 29 33 36 41 45 53 65 68 73 79 81 109 119 171 178 179 209 215 219 221 223 225 322 331 334 346 349 353 364 365 384 393 401 490 500 502 506 599 621 693 757 773 790 790 793 797 830 835 863", "structure_Å": "Co1 0.00 0.00 3.68; F2 3.07 0.05 4.38; P3 1.97 0.30 3.27; F4 2.53 1.71 2.79; F5 2.79 -0.57 2.12; F6 -1.58 2.63 4.37; P7 -1.21 1.57 3.25; F8 -2.70 1.42 2.69; F9 -0.76 2.74 2.16; F10 0.56 1.36 6.48; P11 0.02 0.07 5.74; F12 0.86 -1.00 6.56; F13 -1.33 -0.07 6.55; F14 -2.35 -2.02 2.94; P15 -0.82 -1.86 3.37; F16 -0.88 -2.87 4.59; F17 -0.24 -2.95 2.32; Co(s) 2.30 -0.71 -0.01; Co(s) -0.85 2.43 0.00"}, "doubts": ["Some of these results are doubtful; see the notes after them."], "notes_on_the_results": {"doubts": ["In DFT 2 of its 4 starts didn't stay whole, and the lowest of those became Co(PF3)3* + PF3*, so this minimum may be a high and short-lived one, whose energy is no guide to how strongly the face binds it."]}, "run_times": ["a search for a fragment's poses with the learned potential PET-MAD (145 atoms): 1,619 s on 16 vCPUs (AMD EPYC).", "relaxations with a learned potential, and not DFT (145 atoms): 34 s on one shared H100.", "rev-vdW-DF2 relaxation of a slab, 5 runs (128 to 145 atoms): 64 to 2,293 s each on 16 vCPUs (AMD EPYC, Intel Xeon).", "rev-vdW-DF2 single point on a slab, with a search for lower electronic states, 3 runs (128 to 145 atoms): 39 to 1,854 s each on 16 vCPUs (AMD EPYC).", "r²SCAN+rVV10 single point on a slab, with a search for lower electronic states, 2 runs (128 to 145 atoms): 226 to 434 s each on 16 vCPUs (AMD EPYC).", "optB88-vdW single point on a slab, with a search for lower electronic states, 2 runs (128 to 145 atoms): 64 to 84 s each on 16 vCPUs (AMD EPYC, Intel Xeon).", "RPBE single point on a slab, with a search for lower electronic states, 2 runs (128 to 145 atoms): 42 to 63 s each on 16 vCPUs (AMD EPYC).", "rev-vdW-DF2 force constants of an adsorbate by finite differences in the DFT code, 3 runs (145 atoms): 1,026 to 2,325 s each on 16 vCPUs (AMD EPYC, Intel Xeon)."]}